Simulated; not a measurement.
{"formula": "ScRuGa5", "space_group": "P4/mmm", "property": "plasma frequency and Fermi velocity", "method": {"name": "r²SCAN", "program": "The DFT code and BoltzTraP2 26.3.1", "known_error": "In our tests on 28 metals, its plasma frequencies missed the measured ones by 13% in the median and were mostly too high, most of all in the magnets Fe and FeSn, at 1.7 and 2.6 times the measured."}, "notes": ["BoltzTraP2 interpolated the bands from 405 irreducible k-points. The sums over the Fermi surface are at 300 K, without spin–orbit coupling. The plasma frequency is Drude's, unscreened. All electrons are taken to have one mean free path λ, which isn't calculated. Correlations that make electrons heavier are left out."], "values": {"plasma_frequency_eV": 4.92, "rms_fermi_velocity_1e5_m_per_s": 6.95, "resistivity_times_mean_free_path_1e-16_ohm_m2": 14.5, "lowest_plasma_frequency_eV": 4.65, "highest_plasma_frequency_eV": 5.05, "resistivity_times_mean_free_path_along_best_axis_1e-16_ohm_m2": 13.4, "resistivity_times_mean_free_path_along_worst_axis_1e-16_ohm_m2": 17.3}, "structure": {"cell": {"a": 4.209, "c": 6.661}, "sites": [["Sc", "1a", 0, 0, 0], ["Ru", "1b", 0, 0, 0.5], ["Ga", "1c", 0.5, 0.5, 0], ["Ga", "4i", 0, 0.5, 0.2965]], "relaxed_in": "r²SCAN", "starting_structure": "a calculated one from the Open Quantum Materials Database"}, "ground_state": {"method": "r²SCAN", "program": "dft", "energy_above_hull_meV_per_atom": 14, "magnetic_order": "none"}, "notes_on_the_results": {"notes": ["The plasma frequency is 5.05 eV in the ab plane and 4.65 along c, with a root mean square of 4.92. On their own k-mesh, these sums have 0.32 states per eV and atom at the Fermi level.", "The resistivity times λ is 13.4 × 10⁻¹⁶ Ω m² in the ab plane and 17.3 along c, with a harmonic mean of 14.5."]}, "run_times": {"this_property": ["r²SCAN single point with band energies, 2 runs (7 atoms, 384 k-points): 11 s (bands at 75 k-points) and 13 s (bands at 168 k-points) on 4 vCPUs (AMD EPYC).", "r²SCAN single point with band energies, 3 runs (7 atoms, 384 k-points): from 7 s (bands at 405 k-points) to 9 s (bands at 320 k-points) on 16 vCPUs (AMD EPYC), summing to 24 s.", "BoltzTraP2, band interpolation and Boltzmann transport, 3 runs (7 atoms, 4 bands): from 5 s (75 irreducible k-points) to 6 s (168 irreducible k-points) on 4 vCPUs (AMD EPYC), summing to 16 s.", "Together these used 9.1 vCPU-minutes."]}}